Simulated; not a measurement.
{"defect": "a vacancy of O", "place": "9.6 Å from the electrode's outer plane at interface 2, in the monoclinic HfO₂", "stack": "monoclinic HfO₂(010) between Mo(110) electrodes", "series": ["A vacancy of O (3-fold in the interior), in a stack of monoclinic HfO₂(010) between Mo(110) electrodes, by its depth", "A vacancy of O in the middle of the oxide, for monoclinic HfO₂ between electrodes, by the electrode"], "model": "The clean cell has 243 atoms and an area of 107 Å², with sides of 10.6 and 10.2 Å. It repeats the electrode and the oxide with no vacuum, so it's a shorted capacitor with two interfaces, whose outer planes of metal are 21.0 Å apart. The electrode is 5 atomic planes of bcc Mo(110). It's strained by +2.5% and −1.0% in the plane, to fit the oxide, which has r²SCAN's lattice. The oxide has its exact formula, with no further oxygen for the electrode. From interface 1 to 2, its planes of 8 cations have 8, 16, 16, 16, 16, 16, 16 and 8 O atoms before, between and after them. The learned potential PET-MAD annealed its faces from 2200 K, with springs that kept the electrode whole and the layers from mixing. r²SCAN took the lowest of 3 such stacks, tried 14 local disturbances on it (none of the last round lowered it by over 0.06 eV), and relaxed its atoms and period. It is one model, and a real interface has many structures.", "method": "Plane-wave PAW DFT, with waves that fade out about a cutoff of 510 eV and end at 561, a shifted 2×2×1 k-mesh and 0.2 eV of Gaussian smearing, extrapolated to none. The meta-GGA r²SCAN and the screened hybrid HSE06 each relaxed all the atoms, and the meta-GGA LAK is a single point on r²SCAN's structures. Each functional's last run had a search for lower electronic states, and a free spin unless a note says otherwise. A hybrid gives the oxide the widest gap of these, and is the least suited to the metal. The learned potential PET-MAD relaxed 9 starts at this site. r²SCAN relaxed 1 of the resulting forms and the unrelaxed site, and then the lowest with its ions moved as for a higher and a lower charge. HSE06 began from r²SCAN's lowest, from any near rival of another charge, from the unrelaxed site, and with those moves if a level lay near the Fermi level. Before r²SCAN's lowest form was chosen, another learned potential relaxed 64 distortions of the best so far, which gave no new form to try. The lattice is the clean stack's. Every formation energy includes r²SCAN's step to a 4×4×1 mesh, which is −0.00 eV. The oxide's band edges are its bulk's in the same functional, lined up by the potential at its inner atoms. The cell is neutral, so any charge on the defect comes from the electrodes, whose Fermi level sets it. Every value is for this cell's 9.4 × 10¹³ defects per cm², with no correction to a lone defect. Inside the oxide that density favours smaller charges, lowers a positive defect's levels and raises a negative one's. No value has vibrations or temperature.", "known_errors": "Against 10 measured barriers for electrons, in stacks with stoichiometric interfaces, HSE06 was 1.34 eV off on average (42% of their size), mostly too low. That failed our check, as it did no better between like cases than predicting no change. Against 8 measured barriers for electrons, in stacks with oxidised interfaces, HSE06 was 0.80 eV off on average (25% of their size), mostly too low. That failed our check, as it did no better between like cases than predicting no change. A defect's shift of the barrier had the measured sign in 9 of 9 cases in HSE06, as a median over sites, though 7 of those medians were under 0.1 eV. No formation energy or size of a shift was checked. Where this model's barriers differ from a real gate's, a defect inside the oxide can take another charge there, and its energy differs by about its charge times that. In r²SCAN, doubling the cell's area (at one k-point) lowered the formation energies of charged defects inside the oxide by 0.07 to 0.21 eV in HfO₂ (four cases, averaging 3.5% of their mean size) and by 0.4 to 0.5 eV in SiO₂ (three, 23%). It moved two in amorphous Al₂O₃ by −0.1 and +0.7 eV, the second of which had rebuilt the small cell's glass, and two at an interface by up to 0.06 eV. A harder search, from other random starts, agreed within 0.02 eV in 22 of 23 sampled cases, and lowered one O vacancy in a glass by 1.4 eV (23%). Both used only PET-MAD. Further starts from another learned potential lowered 5 of 50 cases by over 0.1 eV, by a median of 0.4 eV (19%) and up to 4.8, and the method says whether this case had those. No search annealed, so a lower form can still be missed, above all in a glass.", "notes": ["In r²SCAN charge +1 is only 0.09 eV higher."], "conventions": "A formation energy exchanges atoms with O₂ molecules. Edges and peaks count from the Fermi level, and the near atoms' places from the defect, with z rising through the oxide from interface 1 to 2. The barrier runs from the Fermi level to the oxide's conduction edge, and HSE06's is for its own relaxed stack. The bands' shift fades towards a far electrode because the two are shorted. A peak is one in the density of Kohn–Sham states on the oxide's atoms near the defect, between −5 and +2.8 eV, and isn't a charge transition level. An orbital of both spins that lay wholly on those atoms would count as two states. The defect's charge state counts from the clean site, and is inferred from the count of electrons, the spin and the electrode's gain of Bader electrons, where those agree. Other charge states are given if they were found within 0.7 eV in r²SCAN, or 0.35 in HSE06. The electrode's gain is a tenth to four fifths of the charge, since the oxide's polarisation offsets part of it, and its outer layer can take part. The energy of moving this site's O atom elsewhere is the vacancy's formation energy plus that of the O in its new place, in a separate cell with r²SCAN's structure, so the two don't interact. A negative scavenging energy means that the electrode's interior would take it. An O that is added at the interface often takes another's site and pushes that one along it or into the oxide, so its energy depends on this model's structure.", "the_site_in_the_clean_stack_in_r²SCAN": [{"atom": "O166", "bonds_angstrom": ["Hf 2.05", "Hf 2.05", "Hf 2.15"], "bader_charge": -1.34}], "formation_energy_eV": {"HSE06": 6.57, "LAK": 6.78, "r²SCAN": 6.85}, "inferred_charge_state": {"HSE06": "0", "LAK": "0", "r²SCAN": "0"}, "other_charge_states_found_eV_higher": {"HSE06": {"+1": 0.11}, "LAK": {"+1": 0.14}, "r²SCAN": {"+1": 0.09}}, "scavenging_energies_eV": {"between the electrode's inner atoms": {"HSE06": 6.09, "LAK": 6.17, "r²SCAN": 6.08}}, "moving_its_O_to_the_nearer_interface_eV": {"HSE06": 1.85, "LAK": 1.85, "r²SCAN": 1.93}, "electron_barrier_of_the_clean_interface_eV": {"HSE06": 1.49, "LAK": 1.28, "r²SCAN": 1.14}, "agreement_of_the_functionals": {"formation_energy": "the same sign in all, with a spread of 0.28 eV, or 4% of its mean size"}, "relaxed_structure": {"HSE06": {"bonds_angstrom": {"Hf182": {"O190": 2.04, "O178": 2.11, "O195": 2.15, "O168": 2.17, "O173": 2.19, "O198": 2.34}, "Hf158": {"O142": 2.03, "O155": 2.1, "O170": 2.13, "O145": 2.16, "O175": 2.24, "O148": 2.27}, "Hf163": {"O155": 2.03, "O179": 2.03, "O173": 2.13, "O151": 2.16, "O169": 2.25, "O147": 2.27}}, "distances_across_the_vacancy_angstrom": {"Hf158–Hf163": {"now": 3.29, "clean": 3.31}, "Hf182–Hf163": {"now": 3.38, "clean": 3.44}, "Hf182–Hf158": {"now": 3.83, "clean": 3.92}}, "largest_move_of_a_host_atom_angstrom": {"within 5 Å": 0.08, "beyond": 0.04}, "near_atoms_angstrom": {"Hf182": [-0.83, 0.99, 1.51], "Hf158": [0.03, -1.73, -1.04], "Hf163": [1.78, 1.03, -0.64], "O173": [0.56, 2.35, 0.5], "O155": [1.75, -0.7, -1.69], "O178": [-2.57, -0.02, 0.88], "O142": [-0.87, -0.71, -2.55], "O179": [2.66, 0.0, 0.88], "O190": [-0.78, -0.74, 2.59], "O170": [-1.23, -2.62, 0.43], "O147": [0.42, 1.93, -2.21], "O175": [1.4, -2.63, 0.49], "O168": [-2.07, 2.41, 0.43], "Hf156": [-0.81, 3.29, -1.07], "O195": [0.38, 1.9, 3.04], "O150": [-2.23, 1.93, -2.09], "Hf186": [-2.57, -1.75, 1.99], "O145": [1.24, -3.12, -2.17], "O148": [-1.41, -3.13, -2.1], "O169": [3.22, 2.43, 0.39], "O151": [3.06, 1.92, -2.13], "O198": [-2.26, 1.92, 3.12]}}, "r²SCAN": {"bonds_angstrom": {"Hf182": {"O190": 2.04, "O178": 2.11, "O195": 2.14, "O168": 2.18, "O173": 2.19, "O198": 2.33, "Hf158": 3.83}, "Hf158": {"O142": 2.03, "O155": 2.11, "O170": 2.13, "O145": 2.17, "O175": 2.23, "O148": 2.27, "Hf182": 3.83}, "Hf163": {"O155": 2.02, "O179": 2.03, "O173": 2.13, "O151": 2.16, "O169": 2.25, "O147": 2.25}}, "distances_across_the_vacancy_angstrom": {"Hf158–Hf163": {"now": 3.29, "clean": 3.31}, "Hf182–Hf163": {"now": 3.38, "clean": 3.44}, "Hf182–Hf158": {"now": 3.83, "clean": 3.92}}, "largest_move_of_a_host_atom_angstrom": {"within 5 Å": 0.08, "beyond": 0.04}}}, "other_minima_without_the_electronic_search": {"HSE06": [{"eV_higher": 0.11, "spin_in_the_oxide_muB": 1.0}], "r²SCAN": [{"eV_higher": 0.09, "spin_in_the_oxide_muB": 1.0}]}, "electrons": {"HSE06": {"oxide_edges_nearest_the_defect_in_the_clean_stack_eV": {"valence": -4.21, "conduction": 1.48}, "those_edges_as_the_layer_of_defects_shifts_them_eV": {"valence": -4.21, "conduction": 1.47}, "peaks_that_it_adds_in_that_gap": [{"eV": -0.82, "state": "filled", "states_on_the_near_atoms": 1.8, "mostly_on": ["Hf182", "Hf158", "Hf163"]}], "bader_electrons_gained_by_the_electrode": 0.0, "bader_charges": {"Hf182": 2.33, "Hf158": 2.4, "Hf163": 2.33}, "their_changes_from_the_clean_stack": {"Hf182": -0.44, "Hf158": -0.38, "Hf163": -0.44}, "spin_on_the_near_atoms_muB": 0.0, "shift_of_the_oxide's_bands_eV_by_distance_from_that_interface": {"4 Å": 0.0, "7 Å": 0.0, "11 Å": 0.0, "14 Å": 0.0, "17 Å": 0.0}}, "LAK": {"oxide_edges_nearest_the_defect_in_the_clean_stack_eV": {"valence": -3.53, "conduction": 1.27}, "those_edges_as_the_layer_of_defects_shifts_them_eV": {"valence": -3.53, "conduction": 1.28}, "peaks_that_it_adds_in_that_gap": [{"eV": -0.6, "state": "filled", "states_on_the_near_atoms": 1.8, "mostly_on": ["Hf182", "Hf158", "Hf163"]}], "bader_electrons_gained_by_the_electrode": 0.01, "bader_charges": {"Hf182": 2.32, "Hf158": 2.39, "Hf163": 2.34}, "their_changes_from_the_clean_stack": {"Hf182": -0.45, "Hf158": -0.39, "Hf163": -0.44}, "spin_on_the_near_atoms_muB": 0.0, "shift_of_the_oxide's_bands_eV_by_distance_from_that_interface": {"4 Å": 0.0, "7 Å": 0.01, "11 Å": 0.0, "14 Å": 0.0, "17 Å": 0.0}}, "r²SCAN": {"oxide_edges_nearest_the_defect_in_the_clean_stack_eV": {"valence": -3.45, "conduction": 1.13}, "those_edges_as_the_layer_of_defects_shifts_them_eV": {"valence": -3.45, "conduction": 1.13}, "peaks_that_it_adds_in_that_gap": [{"eV": -0.5, "state": "filled", "states_on_the_near_atoms": 1.8, "mostly_on": ["Hf182", "Hf158", "Hf163"]}], "bader_electrons_gained_by_the_electrode": 0.01, "bader_charges": {"Hf182": 2.29, "Hf158": 2.34, "Hf163": 2.31}, "their_changes_from_the_clean_stack": {"Hf182": -0.44, "Hf158": -0.38, "Hf163": -0.42}, "spin_on_the_near_atoms_muB": 0.0, "shift_of_the_oxide's_bands_eV_by_distance_from_that_interface": {"4 Å": 0.0, "7 Å": 0.0, "11 Å": 0.0, "14 Å": 0.0, "17 Å": 0.0}}}, "run_times": ["search of the defect's forms with the learned potential PET-MAD, 3 runs (242 to 244 atoms): 130 to 276 s each on 16 vCPUs (AMD EPYC, Intel Xeon).", "relaxation with r²SCAN, 18 runs (243 to 244 atoms): 127 to 1,139 s each on 16 vCPUs (AMD EPYC, Intel Xeon).", "single point with r²SCAN, 9 runs (242 to 244 atoms): 264 to 2,407 s each on 32 vCPUs (AMD EPYC).", "relaxation with r²SCAN, 4 runs (242 atoms): 396 to 1,238 s each on 32 vCPUs (AMD EPYC).", "relaxations with a learned potential, and not DFT, 3 runs (242 to 244 atoms): 8 to 13 s each on one shared H100.", "single point with HSE06, 5 runs (242 to 244 atoms): 216 to 272 s each on one H200.", "relaxation with HSE06, 3 runs (242 to 243 atoms): 44 to 138 s each on one H100.", "relaxation with HSE06, 2 runs (242 atoms): 44 to 74 s each on one H200.", "single point with HSE06 (242 atoms): 223 s on one H100.", "single point with LAK, 5 runs (242 to 244 atoms): 887 to 2,482 s each on 32 vCPUs (AMD EPYC).", "survey of an interstitial's places with the learned potential PET-MAD, 2 runs (244 atoms): 65 to 165 s each on 16 vCPUs (AMD EPYC, Intel Xeon).", "single point with PBEsol, 3 runs (243 to 244 atoms): 430 to 911 s each on 32 vCPUs (AMD EPYC)."]}